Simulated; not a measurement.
{"formula": "SrZrO3", "space_group": "I4/mcm", "property": "refractive index and optical absorption", "method": {"name": "r²SCAN by independent particles, moved to HSE06's gap, without excitons, local fields, phonons or spin–orbit coupling", "program": "dft", "known_error": "In our tests on 54 crystals with direct gaps over 1.2 eV, it missed the refractive index measured below the gap by 3% on average, while Abbe numbers were about a quarter too high, and absorption near the edge was often only half the measured."}, "notes": ["Coordinates of k are in the reciprocal axes of the conventional cell.", "The remaining notes are on the crystal's structure and ground state.", "A real form can lie above another if it is made at high pressure or temperature. DFT can also misrank two forms, as r²SCAN puts rutile above anatase, and hcp Co above bcc.", "The gap in r²SCAN is typically 20 to 30% too narrow, by our tests."], "structure": {"cell": {"a": 5.771, "c": 8.358}, "sites": [["Sr", "4b", 0, 0.5, 0.25], ["Zr", "4c", 0, 0, 0], ["O", "4a", 0, 0, 0.25], ["O", "8h", 0.192, 0.692, 0]], "relaxed_in": "r²SCAN", "starting_structure": "a calculated one from the Materials Project"}, "values": {"refractive_index_at_long_wavelengths": 1.98, "electronic_permittivity": 3.94, "refractive_index_at_589_nm": 2.02, "refractive_index_at_589_nm_by_polarisation": {"across c": 2.02, "along c": 2.04}, "birefringence_at_long_wavelengths": 0.019, "birefringence_at_589_nm": 0.02, "abbe_number": 38, "onset_of_direct_absorption_at_1_per_μm_eV": 5.42, "onset_above_band_gap_eV": 0.19, "onset_of_direct_absorption_at_10_per_μm_eV": 5.75, "direct_absorption_at_589_nm_per_μm": 0, "efficiency_of_an_ideal_solar_cell_0.5_μm_thick_by_direct_absorption_percent": 0.0}, "ground_state": {"method": "r²SCAN", "program": "dft", "energy_above_hull_meV_per_atom": 10, "magnetic_order": "none"}, "notes_on_the_results": {"notes": ["Every transition is moved up by 1.00 eV, which makes the least direct gap 5.30 eV, as in HSE06. The band gap in HSE06 is 5.22 eV, and without phonons nothing is absorbed between the two.", "The transition across r²SCAN's least direct gap, at a point near k = (0.06, 0.06, 0), is forbidden or nearly so: its Kane energy 2|p|²/m is under 0.01 eV. The first transition at that point whose mean Kane energy is 1 eV or more lies 0.55 eV higher.", "The polarisations' onsets lie close together: their spread, from where one reaches 1 per μm to where all do, is 0.08 eV.", "Up to 12 eV, the mean ε₂, smoothed, has peaks of 6.0 at 7.7 eV, 5.7 at 9.9 eV and 5.0 at 11.4 eV.", "The onsets share the error of HSE06's gap. In our tests on crystals other than halides to which it gave 4 to 6 eV, HSE06 missed 14 measured band gaps by 0.4 eV on average, nearly always too narrow, and 28 edges of absorption by as much, either way.", "The remaining notes are on the crystal's structure and ground state.", "The crystal lies 10 meV per atom above another structure of this formula, a measured one (COD 1528398) in space group Pnma."]}, "run_times": {"this_property": ["HSE06 single point with band energies (10 atoms, 75 k-points, bands at 3 k-points): 39 s on 16 vCPUs (AMD EPYC).", "r²SCAN single point with independent-particle optics, 2 runs (10 atoms, 5×5×5 k-mesh): 16 s (1 k-point for the optics, 38 empty bands) and 4.2 min (51 empty bands) on 4 vCPUs (Intel Xeon).", "Together these used 28 vCPU-minutes."]}}